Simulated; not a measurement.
{"material": "GaN with Be on 25% of the cation sites and Hf on 25% of the cation sites, stress-free", "series": ["GaN with 12 X on cation sites and 12 Hf on cation sites, in a cell of 48 formula units, stress-free: the element X changes", "GaN with 12 Be on cation sites and 12 X on cation sites, in a cell of 48 formula units, stress-free: the element X changes", "GaN with n Be on cation sites and n Hf on cation sites, in a cell of 48 formula units, stress-free: the number n changes"], "method": "Plane-wave PAW DFT in our DFT code, with static nuclei, in a neutral periodic cell of 48 formula units, Ga24Be12Hf12N48. Structures were searched with the learned potential PET-MAD, which also proposed the steps, and relaxed on r²SCAN+rVV10's forces at the k-point (¼, ¼, ¼). Values in r²SCAN, PBEsol and LDA are each relaxed again in that functional, on its own lattice, and HSE06's are single points on the r²SCAN+rVV10 structures. Energies, gaps and charges are taken on four k-points that include Γ, after a search for lower electronic states, which also tries spin in the main method, and in the others if the gap is narrow. A gap is between the last filled and the first empty level there, a defect's included. The smooth cutoff is centred at 570 eV, or 510 eV in HSE06. The cell's size and c/a are free, and it keeps its hexagonal or cubic shape. The cations are in one fixed quasi-random arrangement. Coordinations are Hoppe's effective ones, with their weighted bond lengths. The layered structure is the wurtzite's own cell, relaxed with each column's mean buckling held at zero, so it needn't be a minimum. Rock salt and zinc blende have a quasi-random arrangement of their own. Two cells' levels are lined up by the mean electrostatic potential at their N atoms. There is no vibrational, surface or interface energy.", "known_errors": ["The checks against measurements give mean differences, for r²SCAN+rVV10 unless another method is named. Our marks were set beforehand. A value's is in brackets, and changes between compositions or stresses have to be within 50% of their size, with 80% going the right way.", "The lattice constant a, against AlScN and GaScN films: 0.8% off on 13 values (mark 1%); the changes are 31% off; 9 of 9 go the right way. This met our marks.", "The ratio c/a, against AlScN, AlBN, GaScN and ZnMgO films: 0.9% off on 20 values (mark 1.5%); the changes are 33% off; 12 of 12 go the right way. This met our marks.", "The HSE06 gap, against AlScN, AlBN, AlYN and ZnMgO films: 12% off on 13 values (mark 10%); the changes are 39% off; 7 of 8 go the right way. This missed our marks.", "The dopant's share past which rock salt is lower than wurtzite, against where it first appears in films: 33% off on 4 values (mark 25%). This missed our marks. It's 49% against 35 to 40% in AlScN, 37% against 58% in ZnMgO, and 19% against 30% in AlCrN.", "Other dopants weren't checked, nor the effects of vacancies or strain.", "VASP's r²SCAN+rVV10 differs by 1% on 7 energies (of 339 meV per formula unit on average).", "In undoped crystals, on 33 energies (of 350 meV per formula unit on average), the differences from the RPA are 3% for r²SCAN+rVV10, 5% for r²SCAN, 9% for PBEsol, 6% for LDA and 4% for HSE06.", "A doped cell's stress-free phases are searched twice, the second time harder. So a lower form may remain.", "Another quasi-random arrangement of the dopants changed 36 energies between phases by 5% on average, and 27 meV per formula unit at most."], "doubts": ["Some of these results are doubtful; see the notes after them."], "energy_over_the_wurtzite_phase_meV_per_formula_unit": {"layered hexagonal (held flat)": {"r²SCAN+rVV10": 221.4, "r²SCAN": 223.9, "PBEsol": 205.6, "LDA": 213.4, "HSE06": 219.7, "methods_agree_on_the_sign": "yes"}, "rock salt": {"r²SCAN+rVV10": 407.0, "PBEsol": 382.0, "LDA": 388.0, "HSE06": 426.4, "methods_agree_on_the_sign": "yes among these, but there is no value in r²SCAN"}, "zinc blende": {"r²SCAN+rVV10": 75.0, "r²SCAN": 74.6, "PBEsol": 67.9, "LDA": 70.0, "HSE06": 85.5, "methods_agree_on_the_sign": "yes"}}, "lowest_of_these": {"r²SCAN+rVV10": "wurtzite", "r²SCAN": "wurtzite", "PBEsol": "wurtzite", "LDA": "wurtzite", "HSE06": "wurtzite"}, "changes": {"from": "GaN, stress-free", "the layered hexagonal (held flat) phase's energy over the wurtzite phase's, in meV per formula unit": {"r²SCAN+rVV10": -268.8, "r²SCAN": -271.5, "PBEsol": -262.5, "LDA": -273.6, "HSE06": -270.0, "methods_agree_on_the_sign": "yes"}, "the rock salt phase's energy over the wurtzite phase's, in meV per formula unit": {"r²SCAN+rVV10": -484.3, "PBEsol": -478.5, "LDA": -492.6, "HSE06": -528.7, "methods_agree_on_the_sign": "yes among these, but there is no value in r²SCAN"}, "the zinc blende phase's energy over the wurtzite phase's, in meV per formula unit": {"r²SCAN+rVV10": 61.3, "r²SCAN": 60.6, "PBEsol": 56.3, "LDA": 59.2, "HSE06": 66.6, "methods_agree_on_the_sign": "yes"}, "the wurtzite phase's gap, in eV": {"r²SCAN+rVV10": 0.16, "r²SCAN": 0.21, "PBEsol": 0.17, "LDA": 0.01, "HSE06": 0.04, "methods_agree_on_the_sign": "too close to tell"}, "the wurtzite phase's last filled and first empty levels, in eV": {"HSE06": [-0.06, -0.02]}}, "phases": {"wurtzite": {"search": "PET-MAD relaxed 83 starts, of which 83 kept this phase, and r²SCAN+rVV10 refined 4.", "r²SCAN+rVV10": {"a_A": 3.224, "c_A": 4.986, "c_over_a": 1.546, "mean_u": 0.3968, "least_and_most_buckling_of_a_column_A": [0.06, 0.76], "volume_per_cation_site_A3": 22.44, "by_element": {"Ga": {"coordination": 3.9, "bond_A": 1.946, "bader_charge_e": 1.64}, "Be": {"coordination": 3.5, "bond_A": 1.771, "bader_charge_e": 1.73}, "Hf": {"coordination": 4.2, "bond_A": 2.066, "bader_charge_e": 2.35}, "N": {"coordination": 3.7, "bond_A": 1.919, "bader_charge_e": -1.84}}}, "r²SCAN": {"a_A": 3.232, "c_A": 5.0}, "PBEsol": {"a_A": 3.225, "c_A": 4.982}, "LDA": {"a_A": 3.196, "c_A": 4.937}, "gap_eV": {"r²SCAN+rVV10": 2.53, "r²SCAN": 2.57, "PBEsol": 2.06, "LDA": 2.14, "HSE06": 3.3}}, "layered hexagonal (held flat)": {"r²SCAN+rVV10": {"a_A": 3.313, "c_A": 4.694, "c_over_a": 1.417, "mean_u": 0.5, "least_and_most_buckling_of_a_column_A": [0.0, 0.0], "volume_per_cation_site_A3": 22.3, "by_element": {"Ga": {"coordination": 3.6, "bond_A": 1.951, "bader_charge_e": 1.66}, "Be": {"coordination": 3.0, "bond_A": 1.735, "bader_charge_e": 1.74}, "Hf": {"coordination": 4.4, "bond_A": 2.079, "bader_charge_e": 2.35}, "N": {"coordination": 3.3, "bond_A": 1.906, "bader_charge_e": -1.85}}}, "r²SCAN": {"a_A": 3.315, "c_A": 4.73}, "PBEsol": {"a_A": 3.319, "c_A": 4.669}, "LDA": {"a_A": 3.292, "c_A": 4.621}, "gap_eV": {"r²SCAN+rVV10": 1.46, "r²SCAN": 1.51, "PBEsol": 1.08, "LDA": 1.05, "HSE06": 2.2}, "last_filled_and_first_empty_levels'_shifts_from_the_wurtzite_phase_eV": {"HSE06": [1.01, -0.09]}}, "rock salt": {"search": "PET-MAD relaxed 59 starts, of which 59 kept this phase, and r²SCAN+rVV10 refined 4.", "r²SCAN+rVV10": {"a_A": 4.333, "volume_per_cation_site_A3": 20.34, "by_element": {"Ga": {"coordination": 5.0, "bond_A": 2.076, "bader_charge_e": 1.69}, "Hf": {"coordination": 5.6, "bond_A": 2.17, "bader_charge_e": 2.44}, "Be": {"coordination": 3.0, "bond_A": 1.697, "bader_charge_e": 1.73}, "N": {"coordination": 3.7, "bond_A": 1.953, "bader_charge_e": -1.89}}}, "PBEsol": {"a_A": 4.329}, "LDA": {"a_A": 4.291}, "gap_eV": {"r²SCAN+rVV10": 2.44, "PBEsol": 1.96, "LDA": 1.96, "HSE06": 3.17}, "last_filled_and_first_empty_levels'_shifts_from_the_wurtzite_phase_eV": {"HSE06": [-0.01, -0.13]}}, "zinc blende": {"search": "PET-MAD relaxed 51 starts, of which 51 kept this phase, and r²SCAN+rVV10 refined 2.", "r²SCAN+rVV10": {"a_A": 4.485, "volume_per_cation_site_A3": 22.56, "by_element": {"Ga": {"coordination": 4.0, "bond_A": 1.953, "bader_charge_e": 1.6}, "Hf": {"coordination": 4.0, "bond_A": 2.035, "bader_charge_e": 2.3}, "Be": {"coordination": 3.8, "bond_A": 1.81, "bader_charge_e": 1.73}, "N": {"coordination": 3.8, "bond_A": 1.932, "bader_charge_e": -1.81}}}, "r²SCAN": {"a_A": 4.496}, "PBEsol": {"a_A": 4.485}, "LDA": {"a_A": 4.444}, "gap_eV": {"r²SCAN+rVV10": 2.45, "r²SCAN": 2.52, "PBEsol": 2.03, "LDA": 2.0, "HSE06": 3.11}, "last_filled_and_first_empty_levels'_shifts_from_the_wurtzite_phase_eV": {"HSE06": [-0.33, -0.52]}}}, "r²SCAN+rVV10_structure_of_the_wurtzite_phase": {"cell_A": [[9.672, 0.0, 0.0], [0.0, 11.169, 0.0], [0.0, 0.0, 9.971]], "fractional_positions": {"Ga": "0.0078 0.0056 0.0143; 0.1699 0.2465 0.0148; 0.0091 0.0043 0.4971; 0.1659 0.2380 0.5027; 0.0120 0.1679 0.7544; 0.1887 0.4075 0.7498; 0.0075 0.6745 0.2484; 0.0010 0.4936 0.5122; 0.0002 0.6592 0.7501; 0.3157 0.1605 0.2541; 0.4917 0.4011 0.2505; 0.4929 0.2380 0.5273; 0.4810 0.9275 0.2465; 0.4764 0.9500 0.7626; 0.8378 0.2355 0.0038; 0.6639 0.9992 0.4993; 0.8371 0.2401 0.5033; 0.6696 0.1650 0.7582; 0.8293 0.4066 0.7556; 0.6598 0.4945 0.9960; 0.8474 0.9239 0.2463; 0.6660 0.4895 0.5131; 0.8345 0.7483 0.4974; 0.6740 0.6534 0.7641", "Be": "0.0136 0.1606 0.2597; 0.1718 0.3973 0.2657; 0.1676 0.9377 0.2542; 0.1759 0.9666 0.7649; 0.3222 0.0111 0.0074; 0.3189 0.0155 0.5127; 0.3111 0.1577 0.7591; 0.4995 0.4234 0.7577; 0.3399 0.4959 0.9663; 0.3318 0.6486 0.7366; 0.6650 0.9945 0.0092; 0.8383 0.7587 0.0091", "Hf": "0.0139 0.4993 0.9898; 0.1620 0.7667 0.9657; 0.1678 0.7673 0.5168; 0.4878 0.2475 0.9583; 0.5007 0.7591 0.9625; 0.3220 0.6607 0.2095; 0.3314 0.4914 0.4796; 0.5028 0.7569 0.5193; 0.6599 0.1591 0.2369; 0.8482 0.4084 0.2492; 0.6717 0.6691 0.2291; 0.8373 0.9165 0.7589", "N": "0.0128 0.0102 0.2056; 0.1532 0.2536 0.2067; 0.9984 0.1650 0.4358; 0.1514 0.4047 0.4432; 0.0153 0.9998 0.6962; 0.1776 0.2447 0.6955; 0.0036 0.1692 0.9450; 0.1941 0.4144 0.9439; 0.0184 0.5048 0.1934; 0.1567 0.7694 0.1839; 0.0014 0.6633 0.4481; 0.1780 0.9314 0.4362; 0.0023 0.4900 0.7093; 0.1818 0.7322 0.7228; 0.9798 0.6756 0.9439; 0.1746 0.9414 0.9302; 0.3168 0.0005 0.1827; 0.4838 0.2459 0.1753; 0.3353 0.1599 0.4484; 0.5129 0.3993 0.4472; 0.3176 0.0141 0.6855; 0.4995 0.2559 0.7240; 0.3150 0.1542 0.9348; 0.4910 0.4332 0.9341; 0.3205 0.4822 0.2439; 0.4991 0.7600 0.1828; 0.3336 0.6776 0.4382; 0.4935 0.9229 0.4460; 0.3468 0.5040 0.6903; 0.4907 0.7404 0.7306; 0.3278 0.6484 0.9867; 0.4978 0.9391 0.9521; 0.6653 0.9856 0.1875; 0.8474 0.2353 0.1987; 0.6633 0.1652 0.4463; 0.8341 0.4134 0.4533; 0.6581 0.0007 0.6941; 0.8368 0.2431 0.6973; 0.6740 0.1491 0.9580; 0.8297 0.4070 0.9554; 0.6622 0.4864 0.1938; 0.8465 0.7563 0.1873; 0.6684 0.6600 0.4408; 0.8351 0.9150 0.4480; 0.6616 0.4911 0.7054; 0.8318 0.7390 0.6913; 0.6871 0.6679 0.9644; 0.8301 0.9121 0.9582"}}, "notes_on_the_results": {"doubts": ["In r²SCAN, the rock salt phase distorted past our own limit of 0.40 Å rms. It ended 0.44 Å rms from that lattice's sites."]}, "run_times": ["one phase's search with PET-MAD, and its r²SCAN+rVV10 relaxations in our DFT code, 6 runs (96 atoms): 115 to 468 s each on 8 vCPUs (AMD EPYC, AMD EPYC 9755, Intel Xeon, Intel Xeon 6975P-C).", "one route's r²SCAN+rVV10 relaxations and elastic bands in our DFT code, with starts and steps from PET-MAD (96 atoms): 1,115 s on 8 vCPUs (AMD EPYC 9755).", "r²SCAN+rVV10 single points in our DFT code, with a search for lower electronic states and Bader charges (96 atoms): 1,205 s on 8 vCPUs (AMD EPYC 9755).", "the phases, bands and saddle relaxed again in r²SCAN, in our DFT code, with steps from PET-MAD (96 atoms): 888 s on 8 vCPUs (AMD EPYC 9755).", "r²SCAN single points in our DFT code, with a search for lower electronic states (96 atoms): 496 s on 8 vCPUs (AMD EPYC 9755).", "the phases, bands and saddle relaxed again in PBEsol, in our DFT code, with steps from PET-MAD (96 atoms): 472 s on 8 vCPUs (AMD EPYC 9755).", "PBEsol single points in our DFT code, with a search for lower electronic states (96 atoms): 138 s on 8 vCPUs (AMD EPYC 9755).", "the phases, bands and saddle relaxed again in LDA, in our DFT code, with steps from PET-MAD (96 atoms): 669 s on 8 vCPUs (AMD EPYC 9755).", "LDA single points in our DFT code, with a search for lower electronic states (96 atoms): 109 s on 8 vCPUs (AMD EPYC 9755).", "HSE06 single points in our DFT code, with a search for lower electronic states (96 atoms): 88 s on one H100."]}